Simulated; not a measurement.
{"formula": "CrSiF6", "space_group": "P-1", "property": "lattice thermal conductivity", "of": {"temperature_K": 300}, "method": {"name": "the phonons' Boltzmann equation with three-phonon, four-phonon and isotope scattering but none by spins, and wave-like tunnelling between branches, on forces from r²SCAN+U", "program": "The DFT code, phono3py 4.13 and FourPhonon 1.3, with our own scripts for the force constants", "known_error": "In our test of r²SCAN near 300 K on 44 crystals that are bonded in three dimensions, it lay typically 13% above single crystals' measured values and 50% above polycrystals', and one in ten was off by a factor of 2. None of those was a metal or a magnet, or held hydrogen."}, "notes": ["The crystal is taken as perfectly ordered, and any mixing of its elements on one kind of site, as in a solid solution, would usually lower the conductivity, and greatly if their masses differ widely.", "The conductivity is a mean over directions, for the perfect lattice as it is at 0 K, whether or not that survives to this temperature.", "The force constants were fitted to the forces in 178 randomly displaced supercells, with Born charges found by perturbation theory with PBEsol+U, on the crystal as relaxed in that, with a U of 2.8 eV on Cr.", "The forces are those of the ferromagnetic state that was calculated, at 0 K. Heat that the spins carry is left out, and so is their scattering of phonons. That scattering would lower the lattice's part, above all where the spins are disordered. In our test at 300 K, MnF₂, MnO and MnTe, and NiO and Fe₂O₃ with a U, came out at 0.7 to 1.4 times their measured conductivities, but Cr₂O₃ at 3.4 times.", "The strongest bonds set the cubic forces' share, which says little of a loosely held atom.", "The carriers' medians are weighted by the heat that each mode carries, and that of the free path needn't be the product of the other two. These medians follow whichever modes still carry the heat, so more scattering can raise them.", "The carriers' speed along a direction is only its part that way, and the figures that name no direction are of the mean.", "Branches are counted from the lowest at each wavevector.", "The phonons' mesh has 1,331 wavevectors, and a listed mode's share of the heat is that of all its equivalent wavevectors together. The modes nearest Γ also stand for the longer waves that the mesh misses, so their shares, and those of the lowest frequencies, depend on the mesh. The four-phonon rates are sampled at random, so the lifetime and share of a mode that is scattered mostly that way can be far off.", "Tunnelling between branches is in the conductivity, and is left out of the shares of the heat and of the medians.", "An element's sites are numbered in the order in which the structure lists them.", "The heat capacity and the diffusivity too are the vibrations' alone.", "Wavevectors q are in the reciprocal axes of the conventional cell.", "The remaining notes are on the crystal's structure and ground state.", "In our tests on five chlorides and bromides, the gap in r²SCAN with a U was up to 1.5 eV too narrow. We have tested no fluoride, whose gap may be several eV too narrow.", "r²SCAN+U can choose the wrong magnetic order, or give one to a crystal that really has none."], "caution": "The crystal's structure or ground state is in some doubt; see the notes after the results.", "structure": {"cell": {"a": 4.834, "b": 5.013, "c": 5.143, "alpha": 63.45, "beta": 89.63, "gamma": 61.05}, "sites": [["Cr", "1a", 0, 0, 0], ["Si", "1f", 0.5, 0, 0.5], ["F", "2i", 0.1585, 0.1215, 0.2668], ["F", "2i", 0.2664, 0.1283, 0.7222], ["F", "2i", 0.4265, 0.4043, 0.2934]], "relaxed_in": "r²SCAN+U (U = 1 eV on Cr)", "starting_structure": "a calculated one from the Alexandria database"}, "values": {"conductivity_W_per_m_K": 4.1, "conductivity_by_axis_W_per_m_K": {"a": 4.1, "b": 3.5, "c": 5.7}, "principal_conductivities_W_per_m_K": [2.5, 4.1, 5.7], "isotopically_pure_conductivity_W_per_m_K": 4.1, "conductivity_in_100_nm_grains_W_per_m_K": 3.4, "conductivity_by_axis_within_one_100_nm_grain_W_per_m_K": {"a": 3.5, "b": 2.9, "c": 4.7}, "frequency_below_which_heat_is_carried_in_100_nm_grains_cm-1": {"50%": 73, "90%": 419}, "percent_of_heat_by_the_lowest_three_branches_in_100_nm_grains": 68, "lattice_thermal_diffusivity_mm2_per_s": 1.5, "isochoric_heat_capacity_MJ_per_m3_K": 2.66, "heat_carriers": {"median_free_path_nm": 11, "median_speed_km_per_s": 2.9, "median_lifetime_ps": 3.5, "percent_of_heat_capacity_that_carries_half_the_heat": 2.0}, "heat_carriers_along_the_best_direction": {"median_speed_km_per_s": 2.5, "median_lifetime_ps": 3.5, "percent_of_heat_capacity_that_carries_half_the_heat": 1.2}, "heat_carriers_along_the_worst_direction": {"median_speed_km_per_s": 2.3, "median_lifetime_ps": 3.8, "percent_of_heat_capacity_that_carries_half_the_heat": 0.65}, "frequency_below_which_heat_is_carried_cm-1": {"50%": 65, "90%": 339}, "percent_of_heat_by_frequency_cm-1": {"0 to 100": 71, "100 to 200": 10, "200 to 300": 7, "300 to 400": 3, "400 to 500": 2, "500 to 600": 2, "over 600": 5}, "percent_of_heat_by_branch": {"1": 30, "2": 29, "3": 14, "4": 3, "5": 3, "6": 1, "7 to 24": 20}, "modes_that_carry_the_most_heat": [{"branch": 2, "at": "q = (0, 1/11, 1/11)", "equivalent_wavevectors": 2, "frequency_cm-1": 27, "speed_km_per_s": 5.3, "lifetime_ps": 22, "percent_of_heat": 1.9}, {"branch": 1, "at": "q = (0, 1/11, 0)", "equivalent_wavevectors": 2, "frequency_cm-1": 13, "speed_km_per_s": 2.6, "lifetime_ps": 76, "percent_of_heat": 1.6}, {"branch": 2, "at": "q = (0, 1/11, 0)", "equivalent_wavevectors": 2, "frequency_cm-1": 15, "speed_km_per_s": 3.1, "lifetime_ps": 46, "percent_of_heat": 1.4}, {"branch": 1, "at": "q = (1/11, 0, 0)", "equivalent_wavevectors": 2, "frequency_cm-1": 23, "speed_km_per_s": 5.2, "lifetime_ps": 14, "percent_of_heat": 1.2}, {"branch": 2, "at": "q = (1/11, 1/11, 0)", "equivalent_wavevectors": 2, "frequency_cm-1": 29, "speed_km_per_s": 5.0, "lifetime_ps": 15, "percent_of_heat": 1.2}, {"branch": 3, "at": "q = (0, 0, 1/11)", "equivalent_wavevectors": 2, "frequency_cm-1": 36, "speed_km_per_s": 5.5, "lifetime_ps": 13, "percent_of_heat": 1.1}, {"branch": 3, "at": "q = (0, 1/11, 1/11)", "equivalent_wavevectors": 2, "frequency_cm-1": 34, "speed_km_per_s": 6.0, "lifetime_ps": 8.8, "percent_of_heat": 1.0}, {"branch": 1, "at": "q = (1/11, 1/11, 1/11)", "equivalent_wavevectors": 2, "frequency_cm-1": 17, "speed_km_per_s": 2.9, "lifetime_ps": 38, "percent_of_heat": 0.9}], "heat_capacity_weighted_anharmonic_linewidth_percent_of_frequency": 2.7, "cubic_forces_at_classical_thermal_displacements_percent_of_harmonic": 15, "four_phonon_percent_of_heat_carrying_phonons_scattering": 24, "tunnelling_percent_of_conductivity": 7}, "ground_state": {"method": "r²SCAN+U", "program": "dft", "energy_above_hull_meV_per_atom": 0, "magnetic_order": "ferromagnetic", "kind_of_order_is_decided_in_this_method": false}, "notes_on_the_results": {"notes": ["The direction of the lowest principal value lies 4° from the normal to a and c.", "The conductivity would be 38% higher without four-phonon scattering, and unchanged in the relaxation-time approximation.", "Our own correction for the longest sound waves, which phono3py's mesh samples poorly, gives 9% of the conductivity.", "The grains' walls are taken to scatter every phonon. The conductivity in grains includes 0.30 W/(m K) of tunnelling, which was calculated again with the walls' scattering added to the modes' widths. The values by axis within one grain include tunnelling.", "Tunnelling isn't calculated again for the mean values without four-phonon scattering and with one isotope of each element, but is held at 0.29 W/(m K).", "By the fitted force constants, the lowest optical mode at Γ is 102 cm⁻¹, with 100% of its kinetic energy on F (48% on F1 and 26% on F2); and the lowest mode of the waves that double the cell, at q = (0, 1/2, 0), is 46 cm⁻¹, moving the atoms mostly along a, with 56% of its kinetic energy on F (20% on F1 and 20% on F2), 29% on Cr and 15% on Si. A mode can be low because its atoms are heavy, so these shares needn't show which atom is held most loosely.", "A separate calculation of its harmonic spectrum, by frozen waves, found no imaginary mode at its own wavevectors.", "The remaining notes are on the crystal's structure and ground state.", "The lowest calculated mixture of competing phases rests on the fitted energy of Cr, with which that metal's compounds are usually off by 0.1 eV for each of its atoms, and seldom by over 0.3. Alloys and other metal-rich compounds of Cr are left out in r²SCAN+U, and one of them might lower the mixture.", "The magnetic order is undecided, since the lowest states are too close to rank with confidence.", "The gap depends on the order: in r²SCAN+U and on the same k-points, another state, with opposed spins and no net moment, has a gap that is 0.07 eV wider."]}, "run_times": {"this_property": ["Drawing of randomly displaced supercells: 1 s on 4 vCPUs (AMD EPYC).", "r²SCAN+U single point, 116 runs (spin-polarised): from 8 s (40 atoms, 2×2×2 k-mesh) to 20 s (40 atoms, 12 k-points) on 16 vCPUs (AMD EPYC), summing to 27 min.", "r²SCAN+U single point, 66 runs (spin-polarised): from 12 s (24 atoms, 9 k-points) to 32 s (40 atoms, 6 k-points) on 4 vCPUs (AMD EPYC), summing to 23 min.", "PBEsol+U single point, 4 runs (8 atoms, spin-polarised): from 6 s (48 k-points, light settings) to 8 s (120 k-points) on 4 vCPUs (AMD EPYC), summing to 27 s.", "PBEsol+U single point (8 atoms, 432 k-points, spin-polarised): 10 s on 16 vCPUs (AMD EPYC).", "PBEsol+U search for the lowest filling of the orbitals, 2 runs (8 atoms, 3×3×3 k-mesh, spin-polarised, light settings): 3 to 4 s each on 4 vCPUs (AMD EPYC).", "PBEsol+U relaxation (8 atoms, 120 k-points, spin-polarised, 8 steps): 11 s on 16 vCPUs (AMD EPYC).", "PBEsol+U single point with band energies, 2 runs (8 atoms, 432 k-points, spin-polarised): 10 s (bands at 23 k-points) and 15 s (bands at 324 k-points) on 16 vCPUs (AMD EPYC).", "PBEsol+U DFPT permittivity and Born charges with their ground state (8 atoms, 180 k-points, further k-points of its own for the field's response, spin-polarised): 20 s on 16 vCPUs (AMD EPYC).", "phono3py and FourPhonon, phonon Boltzmann transport with three-phonon scattering and randomly sampled four-phonon processes, after a fit of force constants to given forces (8 atoms, 1,331 three-phonon q-points): 9.2 min on 16 vCPUs (AMD EPYC).", "Together these used 12 vCPU-hours."]}}